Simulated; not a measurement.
{"formula": "Ti4WIn3", "space_group": "P4/mmm", "property": "relaxed structure and formation energy", "method": {"name": "r²SCAN", "program": "dft", "known_error": "On alloys and other crystals with few anions or none in our tests, it missed measured formation enthalpies by 0.05 eV per atom and volumes by 1.5% on average. Its competing phases and elements may have used any of our builds. Put on one zero, their energies agreed within 0.13 meV per atom in nine of ten, but about one magnetic run in fifty ended in another state."}, "notes": ["A learned potential took the relaxation's first steps, and DFT finished it. No distortion of lower symmetry was looked for, except any that an order of spins or orbitals brings, so the crystal may be unstable against one.", "The values with spin–orbit coupling rest on a further run, with no atom moved and the spins started along c. All the others leave it out.", "The hull is built from a list of measured and predicted phases of these elements, in the same method. Most of those were relaxed by a learned potential and then loosely by DFT, which in a few left the potential's cell as it was.", "In our tests the cohesive energies of 22 transition metals missed by 0.4 eV per atom on average, and a compound carries its elements' errors in proportion.", "The states at the Fermi level are averaged over about 0.1 eV.", "A label such as Ti1 counts that element's sites, in the structure's order.", "The formation energy is relative to ω-Ti (lower in r²SCAN than its usual form), bcc W and tetragonal In.", "Our list of phases has no other structure of this formula, so none was compared."], "caution": "Some of these results are doubtful; see the notes after them.", "structure": {"cell": {"a": 3.218, "c": 14.156}, "sites": [["Ti", "2g", 0, 0, 0.1007], ["Ti", "2g", 0, 0, 0.3651], ["W", "1c", 0.5, 0.5, 0], ["In", "1d", 0.5, 0.5, 0.5], ["In", "2h", 0.5, 0.5, 0.2329]], "relaxed_in": "r²SCAN", "before_relaxation": {"source": "a calculated one from the Alexandria database", "space_group": "P4/mmm", "cell": {"a": 3.221, "c": 14.324}, "sites": [["Ti", "2g", 0, 0, 0.1002], ["Ti", "2g", 0, 0, 0.3651], ["W", "1c", 0.5, 0.5, 0], ["In", "1d", 0.5, 0.5, 0.5], ["In", "2h", 0.5, 0.5, 0.2333]]}}, "values": {"formation_energy_eV_per_atom": -0.197, "energy_above_hull_meV_per_atom": 44, "cohesive_energy_eV_per_atom": 4.43, "band_gap_eV": 0.0, "states_at_fermi_level_per_eV_per_atom": 0.62, "unenhanced_sommerfeld_coefficient_mJ_per_K2_per_mol_of_atoms": 1.47, "density_g_per_cm3": 8.15, "volume_Å3_per_atom": 18.32, "magnetic_order": "antiferromagnetic", "kind_of_order_is_decided_in_this_method": true, "net_moment_μB_per_formula_unit": 0.0, "formation_energy_with_spin_orbit_eV_per_atom": -0.194, "band_gap_with_spin_orbit_eV": 0.0, "states_at_fermi_level_with_spin_orbit_per_eV_per_atom": 0.64, "dimensions_of_bonding": 3, "is_polar": false, "nearest_neighbours_Å": {"Ti–W": 2.69, "Ti–In": 2.95}, "neighbours": {"Ti1": "4 W at 2.69 Å, 5 Ti (1 at 2.85 and 4 at 3.22 Å) and 4 In at 2.95 Å", "Ti2": "8 In (4 at 2.95 and 4 at 2.97 Å) and 4 Ti at 3.22 Å [cuboctahedron]", "W": "8 Ti at 2.69 Å, 4 W at 3.22 Å and 2 In at 3.30 Å", "In1": "8 Ti at 2.97 Å and 4 In at 3.22 Å [cuboctahedron]", "In2": "8 Ti at 2.95 Å, 4 In at 3.22 Å and 1 W at 3.30 Å"}, "lowest_mixture_of_other_formulas": [{"formula": "TiIn", "space_group": "P4/mmm", "share_of_atoms": 0.5, "formation_energy_eV_per_atom": -0.263, "structure_is_from": "the Materials Project"}, {"formula": "Ti2WIn", "space_group": "P4/mmm", "share_of_atoms": 0.5, "formation_energy_eV_per_atom": -0.219, "structure_is_from": "OQMD"}], "energy_above_that_mixture_meV_per_atom": 44}, "notes_on_the_results": {"notes": ["Only some starts reach its moments, and DFT often gives such a metal moments that the real one lacks, so this one's may not be real."]}, "run_times": {"relaxation_and_ground_state": ["The learned potential PET-MAD, first guess at the structure, which DFT may not use (8 atoms): 11 s on 4 vCPUs (Intel Xeon).", "r²SCAN single point, 14 runs: from 6 s (8 atoms, 256 k-points, light settings) to 94 s (16 atoms, 128 k-points, spin-polarised, light settings) on 4 vCPUs, summing to 6.7 min.", "r²SCAN single point, 5 runs (16 atoms, spin-polarised): from 12 s (128 k-points, light settings) to 32 s (324 k-points) on 16 vCPUs, summing to 95 s.", "r²SCAN relaxation, 2 runs (8 atoms, 5 steps): 11 s (256 k-points, spin-polarised) and 13 s (676 k-points) on 16 vCPUs (AMD EPYC).", "r²SCAN single point with band energies (16 atoms, 324 k-points, bands at 102 k-points, spin-polarised): 35 s on 16 vCPUs (AMD EPYC).", "r²SCAN single point with density of states (16 atoms, 98 k-points, 784-point k-mesh for the density of states, spin-polarised): 25 s on 16 vCPUs (AMD EPYC).", "r²SCAN+SOC single point with density of states (16 atoms, 98 k-points, 784-point k-mesh for the density of states): 70 s on 16 vCPUs (AMD EPYC).", "Together these used 94 vCPU-minutes."]}}